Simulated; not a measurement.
{"formula": "ZnRuSbO6", "space_group": "P4_2nm", "property": "dielectric response", "method": {"name": "r²SCAN finite displacements for the vibrations and the Born charges, by forces and Berry phases, and HSE06 perturbation theory for the electronic permittivity, at 0 K, in its magnetic order", "program": "dft", "known_error": "In our tests of this method on magnetic insulators in which HSE06 gave a value, most of them with a U, the electronic permittivity was typically 5% from the measured one (12 crystals, whose mean errors reached 10%), and the static one typically 7% (15, many measured at room temperature, whose mean errors reached 21%), but no tested crystal had a moment on a 4d or 5d metal."}, "notes": ["Perturbation theory here doesn't take r²SCAN with spin, so the electronic permittivity is HSE06's, on the same structure.", "The indices and the reflectance, at normal incidence, hold well below the gap and above the vibrations, and the polarisability is by Clausius and Mossotti's relation. A single permittivity is a mean over directions, and the single index and the reflectance follow from the mean electronic permittivity. The principal indices are listed lowest first, and the birefringence is their spread.", "Tensors have x along a and y in the plane of a and b, and a Born tensor is that of the atom at its site's listed position, with a row for each direction of the field. An element's sites are numbered in the structure's order.", "The listed frequencies are harmonic, at Γ and transverse, with each degenerate set given once. Stability away from Γ wasn't calculated.", "The static permittivity is for a cell that keeps its shape, so it leaves out any part from a piezoelectric strain.", "The values leave out spin–orbit coupling.", "The remaining notes are on the crystal's structure and ground state.", "The magnetic orders were compared without spin–orbit coupling, which is strong on Ru, and can change which is lowest.", "r²SCAN can choose the wrong magnetic order, or give one to a crystal that really has none."], "caution": "Some of these results are doubtful; see the notes after them.", "structure": {"cell": {"a": 4.646, "c": 9.203}, "sites": [["Zn", "2a", 0, 0, 0], ["Ru", "2a", 0, 0, 0.3325], ["Sb", "2a", 0, 0, 0.6696], ["O", "4c", 0.1876, 0.1876, 0.4984], ["O", "4c", 0.1974, 0.1974, 0.176], ["O", "4c", 0.202, 0.202, 0.829]], "relaxed_in": "r²SCAN", "starting_structure": "a calculated one from the Alexandria database"}, "values": {"static_permittivity": 20.4, "electronic_permittivity": 6.11, "ionic_permittivity": 14.3, "refractive_index": 2.47, "principal_refractive_indices": [2.404, 2.404, 2.605], "birefringence": 0.202, "reflectance_below_the_gap": 0.18, "electronic_polarisability_Å3_per_formula_unit": 14.9, "static_permittivity_tensor": [[20.8, 0, 0], [0, 20.8, 0], [0, 0, 19.7]], "electronic_permittivity_tensor": [[5.78, 0, 0], [0, 5.78, 0], [0, 0, 6.79]], "born_charges_e": [{"site": "Zn", "mean": 2.67, "tensor": [[2.54, -0.31, 0], [-0.31, 2.54, 0], [0, 0, 2.92]]}, {"site": "Ru", "mean": 6.66, "tensor": [[6.27, -0.89, 0], [-0.89, 6.27, 0], [0, 0, 7.44]]}, {"site": "Sb", "mean": 5.88, "tensor": [[5.76, -0.89, 0], [-0.89, 5.76, 0], [0, 0, 6.12]]}, {"site": "O1", "mean": -2.38, "tensor": [[-1.77, -0.57, -1.01], [-0.57, -1.77, -1.01], [-0.66, -0.66, -3.61]]}, {"site": "O2", "mean": -2.65, "tensor": [[-2.45, -1.18, 1.05], [-1.18, -2.45, 1.05], [1.2, 1.2, -3.05]]}, {"site": "O3", "mean": -2.57, "tensor": [[-3.07, -1.88, -0.5], [-1.88, -3.07, -0.5], [-0.19, -0.19, -1.57]]}], "infrared_active_frequencies_cm-1": [102, 115, 174, 221, 248, 258, 274, 285, 315, 318, 419, 421, 469, 487, 516, 554, 557, 561, 621, 635, 681, 767], "permittivity_that_each_adds": [0.27, 0.0, 1.14, 1.85, 0.27, 0.22, 0.11, 1.5, 0.3, 1.95, 0.02, 3.44, 0.41, 1.01, 0.11, 0.48, 0.13, 0.24, 0.81, 0.0, 0.01, 0.04], "other_optical_frequencies_cm-1": [93, 161, 173, 253, 253, 259, 308, 372, 385, 501, 543, 629, 654, 686, 785], "highest_polar_longitudinal_frequency_cm-1": 792}, "ground_state": {"method": "r²SCAN", "program": "dft", "energy_above_hull_meV_per_atom": 37, "magnetic_order": "antiferromagnetic"}, "notes_on_the_results": {"notes": ["Of the 14.3 that the ions add to the mean permittivity, 3.44 comes from the vibration at 421 cm⁻¹ (kinetic energy 69% O and 29% Ru), 1.95 from that at 318 cm⁻¹ (48% Ru and 45% O) and 1.85 from that at 221 cm⁻¹ (50% O, 36% Sb and 12% Ru). The lowest vibration that adds 0.1 or more is at 102 cm⁻¹ (56% Sb, 29% Ru and 14% O), and adds 0.27. The polar vibrations' mean frequency, weighted by what each adds and taken over inverse squares, is 280 cm⁻¹.", "The lowest optical vibration's kinetic energy is 100% O, and the highest one's 97% O.", "Where the gap without exact exchange is narrow or closed, as it is here, HSE06's electronic permittivity can be far off.", "Whether it has a gap depends on its magnetic state, since it is a metal in at least one other that was tried.", "For comparison, the crystal was relaxed again and calculated wholly in PBEsol, with a U of 3.5 eV on Ru. Its volume there is 0.1% larger. Its gap on the k-mesh is then 0.63 eV. That gives a mean electronic permittivity of 8.71 and a static one of 22.9, with the lowest vibration at 79 cm⁻¹. That relaxation, and any run in PBEsol with phonons or Berry phases, count in this record's times, but not in its values.", "The remaining notes are on the crystal's structure and ground state.", "Without a U, the gap in r²SCAN of a compound with moments on an open d shell can be several times too narrow."]}, "run_times": {"this_property": ["r²SCAN finite-difference Γ-point phonons with their ground state (36 atoms, 100 k-points, spin-polarised): 19 min on 16 vCPUs (AMD EPYC).", "r²SCAN single point with Berry-phase polarisation, 22 runs (36 atoms, 6×6×6 k-mesh, spin-polarised): 30 s to 6.0 min each on 16 vCPUs, summing to 69 min.", "HSE06 single point (36 atoms, 32 k-points, spin-polarised): 3.5 min on 16 vCPUs (Intel Xeon).", "HSE06 DFPT permittivity and Born charges with their ground state (36 atoms, 32 k-points, spin-polarised): 55 min on 32 vCPUs (Intel Xeon).", "PBEsol+U single point (36 atoms, 32 k-points, spin-polarised): 36 s on 4 vCPUs (Intel Xeon).", "PBEsol+U single point, 2 runs (36 atoms, spin-polarised): 11 s (128 k-points) and 18 s (100 k-points) on 16 vCPUs (AMD EPYC).", "PBEsol+U relaxation (36 atoms, 75 k-points, spin-polarised, 5 steps): 25 s on 16 vCPUs (AMD EPYC).", "PBEsol+U single point with band energies, 3 runs (36 atoms, 100 k-points, spin-polarised): from 21 s (bands at 11 k-points) to 35 s (bands at 35 k-points) on 16 vCPUs (AMD EPYC), summing to 85 s.", "PBEsol+U DFPT Γ-point phonons, permittivity and Born charges with their ground state (36 atoms, 100 k-points, further k-points of its own for the field's response, spin-polarised): 11 min on 16 vCPUs (Intel Xeon).", "Together these used 58 vCPU-hours."]}}